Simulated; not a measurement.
{"fragment": "SiCl(CH3)2", "formula": "SiC2H6Cl", "face": "W(110)", "about": "Part of a network of reactions for the thermal atomic layer deposition of W on itself. The slab was cut from the crystal at rev-vdW-DF2's lattice (a = 3.172 Å), and is 6.7 Å thick, with its lowest 50% of atoms held. In rev-vdW-DF2's tests of this slab with Cl, CO and an adatom, a finer k-mesh than the energies' moved an energy of adsorption by up to 0.04 eV (2.1%), a wider cell (where the site was the same) by 0.010 eV (0.5%), and more held layers by 0.02 eV (0.8%), where the percentages are of those energies' mean size.", "method": "Plane-wave PAW DFT. rev-vdW-DF2 made the structures and vibrations, from starts that learned potentials proposed, and r²SCAN+rVV10, optB88-vdW and RPBE are single points on those structures. optB88-vdW is close kin to rev-vdW-DF2, so their agreement shows little, and RPBE has no dispersion, so it binds large fragments too weakly. A star marks what is adsorbed. Each fragment is alone in its cell on a clean face, where a film that grows is crowded and rough. Energies are electronic, with no zero-point energy unless they say so. The slab is W64, with its lowest 32 atoms held, in a cell of 1.14 nm² by 25 Å, with a dipole correction. Its k-mesh is 3×3 for structures and 3×3 for energies, which are extrapolated from a Gaussian smearing of 0.2 eV. Each energy had a search for lower electronic states. rev-vdW-DF2's also tested for a magnet, and the other methods have spin only where it found one. Free molecules and solids were relaxed in rev-vdW-DF2 too, in cells and meshes of their own, and each method has one cutoff for them and the slab. Atoms count as bonded within 1.22 times the sum of their covalent radii plus 0.1 Å, and hollows of different stacking aren't told apart. Wavenumbers are with the slab held still, so by the reduced mass the stretch of a bond to one of its atoms is too low, by up to about half where that atom is much the lighter.", "search": "The learned potential PET-MAD relaxed 112 starts, which were made by docking it at random sites. It then tried 64 changes to the lowest. Another learned potential relaxed 144 more starts. DFT relaxed 5 of the proposed structures.", "known_errors": ["Against 9 binding energies of H, O and small molecules on Ru, Rh and Ir, derived from measurements, the mean absolute error was 0.33 eV (29% of the mean size) in rev-vdW-DF2, 0.49 (43%) in r²SCAN+rVV10, 0.33 (29%) in optB88-vdW and 0.29 (25%) in RPBE. In rev-vdW-DF2, all of them were too strong. RPBE's error is mostly that of NH₃ and two alkanes, which it binds too weakly or not at all. In rev-vdW-DF2, 7 differences between them of over 0.2 eV (0.61 on average) were 25% off, and 100% had the right sign. So rev-vdW-DF2 missed our pass mark (0.2 eV and 25%, with differences under 50% off and 85% right in sign). Trends between faces are barely tested. No measured case had a halogen, a precursor or a large ligand, or was on Mo or a compound.", "A random 75 early fragments were searched again, about three times as hard and from another seed. In rev-vdW-DF2 that found a state over 0.1 eV lower (3% of a mean formation energy) in 6 of them, by at most 0.8 eV. The larger ones among them had had about 50 to 65 starts on PET-MAD, where later ones have 112."], "first_starts_that_became_something_else_on_PET-MAD": {"Si(CH3)2* + Cl*": 69}, "formation_energy_eV": {"reaction": "2 CH4(g) + SiH4(g) + HCl(g) → SiCl(CH3)2* + 3.5 H2(g)", "rev-vdW-DF2": -2.04, "r²SCAN+rVV10": -2.29, "optB88-vdW": -2.0, "RPBE": -0.7, "range": "1.59 eV, 90% of their mean size (0.29 eV without RPBE)", "signs": "agree"}, "in_rev-vdW-DF2": {"bonded": "Si to 3 W; Cl to 1 W", "bonds_to_the_slab_Å": {"Si5–W(s)": [2.53, 2.83, 3.01], "Cl10–W(s)": [2.57]}, "own_bonds_Å": {"C1–Si5": 1.91, "Si5–C6": 1.89, "Si5–Cl10": 2.27}, "bader_charge_e": -0.38, "bader_charges_e": {"C1": -0.75, "Si5": 1.62, "C6": -0.69, "Cl10": -0.69}, "work_function_eV": {"clean": 5.02, "with_it": 4.43}, "d_band_centre_of_the_bonded_atoms_when_clean_eV": 0.0, "largest_move_of_a_slab_atom_Å": 0.1, "wavenumbers_cm-1": "54 74 75 115 170 176 187 199 211 245 293 311 616 659 711 723 762 817 1216 1274 1298 1390 1400 1403 2619 2932 2947 3017 3019 3036", "structure_Å": "C1 0.00 0.00 2.83; H2 -0.07 0.96 3.36; H3 0.36 -0.79 3.51; H4 0.85 0.13 2.10; Si5 -1.76 -0.47 2.26; C6 -2.88 0.04 3.70; H7 -2.96 1.13 3.71; H8 -2.45 -0.31 4.65; H9 -3.88 -0.39 3.57; Cl10 -1.70 -2.70 2.65; W(s) -1.91 -2.56 0.10; W(s) -2.82 0.06 0.01; W(s) -0.05 0.07 0.08"}, "doubts": ["Some of these results are doubtful; see the notes after them."], "notes_on_the_results": {"doubts": ["In DFT 2 of its 5 starts didn't stay whole, and the lowest of those became Si(CH3)2* + Cl*, so this minimum may be a high and short-lived one, whose energy is no guide to how strongly the face binds it."]}, "run_times": ["a search for a fragment's poses with the learned potential PET-MAD (74 atoms): 591 s on 16 vCPUs (Intel Xeon).", "relaxations with a learned potential, and not DFT (74 atoms): 17 s on one shared H100.", "rev-vdW-DF2 relaxation of a slab, 6 runs (64 to 74 atoms): 78 to 1,625 s each on 16 vCPUs (AMD EPYC, Intel Xeon).", "rev-vdW-DF2 single point on a slab, with a search for lower electronic states, 3 runs (64 to 74 atoms): 122 to 711 s each on 16 vCPUs (AMD EPYC, Intel Xeon).", "r²SCAN+rVV10 single point on a slab, with a search for lower electronic states, 2 runs (64 to 74 atoms): 151 to 185 s each on 16 vCPUs (AMD EPYC).", "optB88-vdW single point on a slab, with a search for lower electronic states, 2 runs (64 to 74 atoms): 45 to 74 s each on 16 vCPUs (AMD EPYC).", "RPBE single point on a slab, with a search for lower electronic states, 2 runs (64 to 74 atoms): 29 to 86 s each on 16 vCPUs (AMD EPYC, Intel Xeon).", "rev-vdW-DF2 force constants of an adsorbate by finite differences in the DFT code, 2 runs (74 atoms): 1,042 to 2,641 s each on 16 vCPUs (AMD EPYC, Intel Xeon)."]}